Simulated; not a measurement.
{"series": "Guests put into the same voids of amorphous Ru₇₂B₂₈, in which only the guest changes", "guest": "Ti", "host": "amorphous Ru₇₂B₂₈", "what": "One extra Ti atom, put in turn into each cell's roomiest void and the roomiest that lies 4.5 Å or more from that, and the lowest way that was found out of the place in which it comes to rest. That can be the site of a host atom, which it has pushed away. These are single hops, often uphill or with neighbours moving too, and not a path across the film.", "method": "Plane-wave PAW DFT in our DFT code, in neutral cells at the host's own lattice, with a Gaussian smearing of 0.1 eV and no vibrational terms. r²SCAN relaxed the atoms to about 0.025 eV/Å, and ran climbing-image elastic bands to 0.06, at the one k-point (¼, ¼, ¼) and without the program's default test that a top has only one unstable direction. Its energies are single points with a search for lower electronic states, on a shifted 2×2×2 mesh, with a smooth cutoff centred on 510 eV, and are extrapolated to no smearing. PBEsol and RPBE have the same structures, scaled to the host's volume in that functional, with no relaxation or search of their own, so a very low barrier can come out negative. They start from r²SCAN's state, or for a foreign guest from V to Ni afresh, with a moment on it.", "search": "The learned potential PET-MAD-S 1.6 let the guest fall, up to six times, to any lower state that it found within 2 Å or behind a barrier under 0.3 eV. It then pulled it in up to 16 directions until it rested in a well 2 Å or more away, and relaxed up to six of those paths. r²SCAN ran up to four of the lowest. From r²SCAN's start, another learned potential then made bands to up to 32 points around the guest, and r²SCAN ran up to three of the lowest. Where r²SCAN met a lower start, both searches proposed again from there, for up to six rounds in all. r²SCAN's lowest band from the last start that moves the guest 1.8 Å or more is given, with any that ends in a well preferred.", "definitions": "The solution energy is the cell's with the guest, less the host's and that of an atom of the guest's element. Where the host relaxed to a lower state once the guest was taken out, that state is the reference (host_settled_by_eV). The barrier is the path's top over its start, and the top over the element is the sum of those two. Any settling of the glass along the path counts in its top and end. An element's reference is its crystal, relaxed in each functional: hexagonal close-packed Ti. A rate is (kT/h) exp(−barrier/kT), with that prefactor assumed, for a guest that is already at the start. It ignores the hop back, and so is no rate of diffusion. Neighbours lie within 0.45 Å of the sum of the two covalent radii. Charges and volumes are Bader's, and are null where the program warned of unstable basins at or beside the guest, and for Be, whose charges proved erratic. Moments are Hirshfeld's, and in a host that is otherwise no magnet a small one on the cell alone may be an artefact. atoms_near lists those within 3.6 Å of the guest, by their x, y and z from it in Å. band is at the one k-point, and gives each image's distance of the guest from its start in Å, and its energy in eV. Of the other bands, an unfinished one was usually stopped as too high, so its top is no saddle, and one to no well ends under 0.05 eV below its top. band's_warnings are the program's own codes. estimated_change_at_a_relaxed_volume_eV comes from the pressures and the bulk modulus, and isn't included in any value.", "lab_check": "This missed its check. In 16 scored cases in Pd–Cu–Si and Fe–Ni–B glasses, the main method's mean barrier was on average 58% from the measured activation energy of diffusion (as tabulated by Faupel et al., Rev. Mod. Phys., 2003), and too low in all, where our mark was 25%. So these single hops' barriers and rates shouldn't be taken for those of long-range diffusion. Changes between guests in one glass were off by a mean of 0.84 eV, or 95% of their measured size, and 29 of the 45 over 0.3 eV had the right sign. No solution energy was checked.", "known_errors": "Sites differ, so in nitrides and carbides a case's mean solution energy has a standard error of about 0.24 eV (34% of its typical size), and its mean barrier one of 0.23 eV (18%). In other hosts those are 0.16 eV (26%) and 0.18 eV (16%). A missed path leaves a barrier too high, and a missed site leaves a solution energy too high and usually its barrier too low. A settling of the glass that no run exposed counts as binding, and leaves a solution energy too low. The later rounds of the search lowered the first round's top by over 0.1 eV in 161 of 791 voids. In 5% of hops the motion across the top is chiefly the host's, so the barrier of the guest's own step may differ. In 15 cases, a search twice as hard from another seed moved 90 solution energies by a mean of 0.24 eV (31% of their mean size): 22 down and 14 up by over 0.1 eV, and at worst by 2.0. It moved 88 barriers by a mean of 0.29 eV (22% of their mean size): 22 down and 24 up by over 0.1 eV, and at worst by 2.5. It moved those 15 cases' mean barriers by a mean of 0.16 eV (12% of their mean size). Going from the one k-point to the mesh moved 1309 barriers of voids and vacancies by a mean of 0.05 eV (5% of their mean size), and a 3×3×3 mesh then moved 16 voids' barriers by a mean of 0.02 eV (1% of their mean size). VASP's r²SCAN, on the same structures, differed from 23 barriers by a mean of 0.005 eV (0.5% of their mean size). The test of a top's order left 13 voids' barriers unchanged, 12 of them in metallic glasses. Three more, in trial cells of nitrides, gave no comparison, as the repeat found a lower start. No larger cell was tried.", "the_host": {"cells": "3 periodic cells with no surface, chosen from four or five for a low energy and no strong Bragg peak, though so small a cell can be partly ordered or demixed. Learned potentials quenched them from the melt (NEP89, under 1 GPa, at about 10, 40 and 600 K/ps). The learned PET-MAD-S 1.6 annealed each briefly and kept whichever of 270 or more local disturbances, swaps of unlike atoms among them, lowered it, and r²SCAN relaxed it to about zero stress. Such a glass can still settle further, and a deposited film can be more porous, less pure or crystalline.", "atoms_in_a_cell": {"B": 30, "Ru": 78}, "in_r²SCAN_without_spin": {"density_g_cm3": 10.73, "one_cell's_rough_bulk_modulus_GPa": 310, "mean_Bader_charges_e": {"B": -0.12, "Ru": 0.05}}}, "over_the_voids": {"solution_energy_eV": {"count": 6, "mean": {"r²SCAN": -1.14, "PBEsol": -0.97, "RPBE": -0.95}, "r²SCAN's_range": [-1.43, -0.58], "r²SCAN's_standard_error": 0.13, "methods'_agreement_beyond_0.05_eV": {"on_each_member's_sign": {"agree": 6, "disagree": 0}, "on_each_pair's_order": {"agree": 13, "disagree": 0, "too_close_to_tell": 2}}}, "barrier_eV": {"count": 6, "mean": {"r²SCAN": 1.73, "PBEsol": 1.79, "RPBE": 1.62}, "r²SCAN's_range": [2.46], "r²SCAN's_standard_error": 0.24, "methods'_agreement_beyond_0.05_eV": {"on_each_member's_sign": {"agree": 6, "disagree": 0}, "on_each_pair's_order": {"agree": 15, "disagree": 0}}}, "top_over_the_element_eV": {"count": 6, "mean": {"r²SCAN": 0.6, "PBEsol": 0.82, "RPBE": 0.67}, "r²SCAN's_range": [1.19], "r²SCAN's_standard_error": 0.24, "methods'_agreement_beyond_0.05_eV": {"on_each_member's_sign": {"agree": 6, "disagree": 0}, "on_each_pair's_order": {"agree": 13, "disagree": 1, "too_close_to_tell": 1}}}}, "voids": [{"cell": 1, "took_the_site_of_a_host_atom": "Ru", "solution_energy_eV": {"r²SCAN": -0.58, "PBEsol": -0.38, "RPBE": -0.39}, "barrier_eV": {"r²SCAN": 1.62, "PBEsol": 1.74, "RPBE": 1.53}, "top_over_the_element_eV": {"r²SCAN": 1.04, "PBEsol": 1.37, "RPBE": 1.14}, "end_over_start_eV": {"r²SCAN": 1.23, "PBEsol": 1.23, "RPBE": 1.15}, "log10_of_the_hop's_rate_per_s": {"100 °C": {"r²SCAN": -9.0, "PBEsol": -10.7, "RPBE": -7.8, "spread": 2.9}, "400 °C": {"r²SCAN": 1.0, "PBEsol": 0.1, "RPBE": 1.7, "spread": 1.6}}, "in_r²SCAN": {"start's_distance_from_the_void_Å": 1.8, "at_the_start": {"neighbours": {"B": {"count": 2, "shortest_Å": 2.33, "mean_Å": 2.43}, "Ru": {"count": 11, "shortest_Å": 2.44, "mean_Å": 2.8}}, "charge_e": 1.46, "volume_Å³": 8.7, "moment_μB": 0.0}, "host_atoms_displaced_over_1_Å_at_the_start": {"B": 1, "Ru": 1}, "rise_in_the_cell's_pressure_on_insertion_GPa": 4.11, "estimated_change_at_a_relaxed_volume_eV": {"solution_energy": -0.21, "barrier": -0.08}, "at_the_top": {"neighbours": {"B": {"count": 3, "shortest_Å": 2.3, "mean_Å": 2.59}, "Ru": {"count": 13, "shortest_Å": 2.37, "mean_Å": 2.97}}, "charge_e": 1.46, "volume_Å³": 9.0, "moment_μB": 0.0, "atoms_near": "B 1.42 -0.41 1.76; Ru -1.79 0.25 -1.53; Ru 1.10 1.95 0.90; Ru 0.50 -1.35 -1.98; B 2.24 1.17 -0.79; Ru -0.23 -2.29 1.37; Ru -0.64 0.14 2.61; B 0.96 2.25 -1.40; Ru -2.53 1.24 1.07; Ru -2.78 -1.23 0.63; Ru -0.99 2.93 -0.44; Ru -1.48 -2.59 -1.06; Ru 2.88 -1.10 -1.18; B -0.40 0.07 -3.31; Ru 1.74 0.71 -2.82; Ru 3.30 0.39 0.91; Ru 2.44 -2.19 1.10"}, "moving_most_across_the_top": "the guest", "at_the_end": {"neighbours": {"B": {"count": 2, "shortest_Å": 2.43, "mean_Å": 2.53}, "Ru": {"count": 11, "shortest_Å": 2.4, "mean_Å": 2.86}}, "charge_e": 1.48, "volume_Å³": 9.1, "moment_μB": 0.0}, "jump_Å": 2.63, "neighbours_left_behind": 8, "other_atoms_that_moved_over_1_Å": ["Ru 2.3", "B 1.6", "Ru 1.4"], "band": [[0.0, 0.0], [0.3, 0.04], [0.6, 0.3], [0.9], [1.4, 1.18], [1.6, 1.32], [1.9, 1.43], [2.2, 1.66], [2.4, 1.7], [2.7, 1.48], [2.6, 1.25]], "other_bands'_tops_eV": ["2.61 (unfinished)", "3.45 (unfinished)"], "moved_with_spin": false, "rise_in_the_cell's_pressure_from_start_to_top_GPa": 0.71}}, {"cell": 1, "solution_energy_eV": {"r²SCAN": -1.1, "PBEsol": -0.81, "RPBE": -0.87}, "barrier_eV": {"r²SCAN": 2.29, "PBEsol": 2.33, "RPBE": 2.13}, "top_over_the_element_eV": {"r²SCAN": 1.19, "PBEsol": 1.52, "RPBE": 1.26}, "end_over_start_eV": {"r²SCAN": 0.65, "PBEsol": 0.45, "RPBE": 0.56}, "log10_of_the_hop's_rate_per_s": {"100 °C": {"r²SCAN": -18.1, "PBEsol": -18.6, "RPBE": -15.9, "spread": 2.7}, "400 °C": {"r²SCAN": -4.0, "PBEsol": -4.3, "RPBE": -2.8, "spread": 1.5}}, "in_r²SCAN": {"start's_distance_from_the_void_Å": 1.2, "at_the_start": {"neighbours": {"B": {"count": 3, "shortest_Å": 2.55, "mean_Å": 2.64}, "Ru": {"count": 11, "shortest_Å": 2.55, "mean_Å": 2.78}}, "charge_e": 1.52, "volume_Å³": 9.1, "moment_μB": 0.0}, "host_atoms_displaced_over_1_Å_at_the_start": {"B": 1, "Ru": 3}, "rise_in_the_cell's_pressure_on_insertion_GPa": 4.2, "estimated_change_at_a_relaxed_volume_eV": {"solution_energy": -0.22, "barrier": -0.16}, "at_the_top": {"neighbours": {"B": {"count": 4, "shortest_Å": 2.27, "mean_Å": 2.42}, "Ru": {"count": 13, "shortest_Å": 2.47, "mean_Å": 2.94}}, "charge_e": 1.5, "volume_Å³": 8.8, "moment_μB": 0.0}, "moving_most_across_the_top": "Ru, 2.5 Å from the guest", "at_the_end": {"neighbours": {"B": {"count": 4, "shortest_Å": 2.32, "mean_Å": 2.45}, "Ru": {"count": 13, "shortest_Å": 2.57, "mean_Å": 2.94}}, "charge_e": 1.55, "volume_Å³": 9.0, "moment_μB": 0.0}, "jump_Å": 2.8, "neighbours_left_behind": 7, "other_atoms_that_moved_over_1_Å": ["Ru 2.7", "Ru 2.5", "Ru 2.5"], "band": [[0.0, 0.0], [0.1, 0.09], [0.3, 0.38], [0.7, 0.65], [1.5, 1.59], [2.1, 2.12], [2.4, 2.31], [2.5, 2.15], [2.7, 1.63], [2.9, 0.94], [2.8, 0.6]], "other_bands'_tops_eV": ["3.67 (unfinished)"], "moved_with_spin": false, "rise_in_the_cell's_pressure_from_start_to_top_GPa": 1.28}}, {"cell": 2, "took_the_site_of_a_host_atom": "Ru", "doubts": ["Some of these results are doubtful; see the notes after them."], "solution_energy_eV": {"r²SCAN": -1.08, "PBEsol": -0.86, "RPBE": -0.9}, "barrier_eV": {"r²SCAN": 1.3, "PBEsol": 1.51, "RPBE": 1.26}, "top_over_the_element_eV": {"r²SCAN": 0.22, "PBEsol": 0.65, "RPBE": 0.36}, "end_over_start_eV": {"r²SCAN": -0.31, "PBEsol": -0.5, "RPBE": -0.17}, "log10_of_the_hop's_rate_per_s": {"100 °C": {"r²SCAN": -4.6, "PBEsol": -7.5, "RPBE": -4.2, "spread": 3.3}, "400 °C": {"r²SCAN": 3.4, "PBEsol": 1.8, "RPBE": 3.7, "spread": 1.9}}, "in_r²SCAN": {"start's_distance_from_the_void_Å": 1.6, "at_the_start": {"neighbours": {"B": {"count": 5, "shortest_Å": 2.4, "mean_Å": 2.47}, "Ru": {"count": 10, "shortest_Å": 2.43, "mean_Å": 2.78}}, "charge_e": 1.5, "volume_Å³": 8.4, "moment_μB": 0.0, "atoms_near": "B 1.92 -0.50 -1.35; Ru -1.54 -1.61 -0.98; B -0.44 -2.18 1.04; B -0.54 1.54 -1.85; B 2.48 0.29 0.19; B -0.57 -0.99 2.23; Ru 1.65 -1.30 1.47; Ru -1.46 0.94 1.92; Ru -0.42 2.57 0.00; Ru 0.09 -0.30 -2.61; Ru 1.40 1.45 1.78; Ru 1.71 1.64 -1.46; Ru -2.64 0.83 -1.04; Ru 0.58 -3.08 -0.40; Ru -2.51 -1.70 1.44; B -2.50 2.24 0.62"}, "host_atoms_displaced_over_1_Å_at_the_start": {"B": 4, "Ru": 4}, "rise_in_the_cell's_pressure_on_insertion_GPa": 3.99, "estimated_change_at_a_relaxed_volume_eV": {"solution_energy": -0.19, "barrier": -0.14}, "at_the_top": {"neighbours": {"B": {"count": 4, "shortest_Å": 2.39, "mean_Å": 2.48}, "Ru": {"count": 10, "shortest_Å": 2.49, "mean_Å": 2.76}}, "charge_e": 1.51, "volume_Å³": 8.5, "moment_μB": 0.0, "atoms_near": "B -0.61 -2.04 1.08; B 2.40 0.37 0.28; Ru 1.51 -1.21 1.56; Ru -0.35 -0.26 -2.46; B -0.66 -0.86 2.29; B -0.66 1.71 -1.77; Ru -2.40 0.76 -0.71; Ru -1.49 1.06 1.93; Ru -1.81 -1.73 -0.90; Ru 1.60 1.62 -1.44; Ru -0.44 2.69 0.08; Ru 1.34 1.54 1.87; Ru 0.50 -2.96 -0.32; B 1.55 0.32 -2.99; Ru -2.67 -1.54 1.53; Ru 1.77 -1.96 -2.35; B -2.63 2.36 0.65"}, "moving_most_across_the_top": "B, 3.4 Å from the guest", "at_the_end": {"neighbours": {"B": {"count": 3, "shortest_Å": 2.35, "mean_Å": 2.49}, "Ru": {"count": 11, "shortest_Å": 2.44, "mean_Å": 2.76}}, "charge_e": 1.5, "volume_Å³": 8.6, "moment_μB": 0.0}, "jump_Å": 2.21, "neighbours_left_behind": 7, "other_atoms_that_moved_over_1_Å": ["B 3.0", "B 2.4", "B 1.6", "Ru 1.4", "Ru 1.3", "Ru 1.1"], "band": [[0.0, 0.0], [0.1, 0.49], [0.2, 1.24], [0.2, 0.72], [0.5, 0.67], [1.4, 0.69], [1.8, 0.88], [1.9, 1.02], [2.0, 1.15], [2.1, 0.53], [2.2, -0.39]], "other_bands'_tops_eV": ["1.75 (unfinished)", "2.70 (unfinished)", "3.20 (unfinished)", "3.35 (unfinished)"], "moved_with_spin": false, "rise_in_the_cell's_pressure_from_start_to_top_GPa": 1.19}, "notes_on_the_results": {"doubts": ["The motion across the top is chiefly that of other atoms, so the barrier of the hopping atom's own step may differ."]}}, {"cell": 2, "took_the_site_of_a_host_atom": "Ru", "solution_energy_eV": {"r²SCAN": -1.43, "PBEsol": -1.36, "RPBE": -1.33}, "barrier_eV": {"r²SCAN": 2.46, "PBEsol": 2.57, "RPBE": 2.38}, "top_over_the_element_eV": {"r²SCAN": 1.04, "PBEsol": 1.21, "RPBE": 1.05}, "end_over_start_eV": {"r²SCAN": 0.13, "PBEsol": 0.09, "RPBE": 0.13}, "log10_of_the_hop's_rate_per_s": {"100 °C": {"r²SCAN": -20.4, "PBEsol": -21.8, "RPBE": -19.2, "spread": 2.6}, "400 °C": {"r²SCAN": -5.3, "PBEsol": -6.1, "RPBE": -4.6, "spread": 1.5}}, "in_r²SCAN": {"start's_distance_from_the_void_Å": 2.8, "at_the_start": {"neighbours": {"B": {"count": 3, "shortest_Å": 2.31, "mean_Å": 2.42}, "Ru": {"count": 13, "shortest_Å": 2.55, "mean_Å": 2.95}}, "charge_e": 1.53, "volume_Å³": 9.1, "moment_μB": 0.0, "atoms_near": "B -0.82 0.44 -2.11; B 1.77 0.92 1.29; Ru 1.16 -1.21 1.92; B -2.02 -1.60 0.10; Ru 1.21 -1.15 -2.01; Ru -2.56 0.40 -0.75; Ru 0.32 -2.72 0.01; Ru -1.78 1.04 1.82; Ru 0.23 2.55 1.05; Ru 2.92 -0.44 0.12; Ru -1.44 -1.87 -2.01; Ru -1.40 -1.75 2.22; B 2.55 0.48 -1.84; Ru 2.38 2.11 -0.42; Ru 0.90 1.59 -2.65; Ru -1.26 2.75 -1.31; Ru 0.67 0.94 3.13; B 0.82 3.24 -1.20"}, "host_atoms_displaced_over_1_Å_at_the_start": {"B": 2, "Ru": 2}, "rise_in_the_cell's_pressure_on_insertion_GPa": 3.79, "estimated_change_at_a_relaxed_volume_eV": {"solution_energy": -0.17, "barrier": -0.1}, "at_the_top": {"neighbours": {"B": {"count": 3, "shortest_Å": 2.33, "mean_Å": 2.49}, "Ru": {"count": 12, "shortest_Å": 2.28, "mean_Å": 2.95}}, "charge_e": 1.44, "volume_Å³": 8.9, "moment_μB": 0.0}, "moving_most_across_the_top": "Ru, 3.0 Å from the guest", "at_the_end": {"neighbours": {"B": {"count": 2, "shortest_Å": 2.37, "mean_Å": 2.49}, "Ru": {"count": 12, "shortest_Å": 2.5, "mean_Å": 2.83}}, "charge_e": 1.52, "volume_Å³": 8.9, "moment_μB": 0.0}, "jump_Å": 2.72, "neighbours_left_behind": 9, "other_atoms_that_moved_over_1_Å": ["Ru 3.6", "Ru 2.8", "Ru 2.7"], "band": [[0.0, 0.0], [0.1, 0.3], [0.5, 1.27], [1.4, 2.43], [1.7, 2.07], [1.9, 1.94], [2.1, 1.57], [2.3, 1.87], [2.4, 1.8], [2.6, 0.53], [2.7, 0.14]], "other_bands'_tops_eV": ["2.84 (unfinished)"], "moved_with_spin": false, "rise_in_the_cell's_pressure_from_start_to_top_GPa": 0.91}}, {"cell": 3, "took_the_site_of_a_host_atom": "Ru", "barrier_eV": {"PBEsol": 0.66, "RPBE": 0.73}, "end_over_start_eV": {"PBEsol": 0.15, "RPBE": 0.2}, "log10_of_the_hop's_rate_per_s": {"100 °C": {"r²SCAN": 1.1, "PBEsol": 4.0, "RPBE": 3.0, "spread": 2.9}, "400 °C": {"r²SCAN": 6.6, "PBEsol": 8.2, "RPBE": 7.7, "spread": 1.6}}, "in_r²SCAN": {"start's_distance_from_the_void_Å": 1.7, "at_the_start": {"neighbours": {"B": {"count": 3, "shortest_Å": 2.32, "mean_Å": 2.38}, "Ru": {"count": 11, "shortest_Å": 2.39, "mean_Å": 2.86}}, "charge_e": 1.47, "volume_Å³": 8.5, "moment_μB": 0.0, "atoms_near": "B -0.51 1.92 1.20; B 0.01 -2.33 -0.54; Ru 1.79 -0.97 -1.25; B 1.79 1.57 -0.42; Ru 0.19 -0.09 2.43; Ru -1.56 1.81 -0.72; Ru -2.07 -1.28 -0.63; Ru 0.67 1.45 -2.27; Ru 1.46 -2.13 1.17; Ru 2.65 0.26 0.98; Ru -1.13 -2.36 1.53; Ru -1.40 -0.13 -2.79; B -2.76 -1.08 1.38; B -2.24 2.11 1.39; Ru 0.65 3.41 -0.41; Ru 1.39 2.42 2.10"}, "host_atoms_displaced_over_1_Å_at_the_start": {"B": 1, "Ru": 1}, "rise_in_the_cell's_pressure_on_insertion_GPa": 3.65, "estimated_change_at_a_relaxed_volume_eV": {"solution_energy": -0.19, "barrier": 0.04}, "at_the_top": {"neighbours": {"B": {"count": 3, "shortest_Å": 2.28, "mean_Å": 2.31}, "Ru": {"count": 11, "shortest_Å": 2.39, "mean_Å": 2.82}}, "charge_e": 1.45, "volume_Å³": 8.3, "moment_μB": 0.0, "atoms_near": "B 0.59 2.20 0.02; B -1.17 1.97 0.34; B -1.80 -1.40 0.44; Ru 1.40 -0.52 1.86; Ru -0.78 -1.73 -1.50; Ru 1.66 -0.51 -1.74; Ru -0.30 1.73 -1.90; Ru 0.09 1.69 2.15; Ru -2.62 0.51 0.84; Ru -0.17 -2.67 0.87; Ru -1.02 -0.81 2.58; Ru -2.46 0.31 -1.88; B 1.31 -2.59 -1.66; Ru 2.42 -2.31 0.28; B 2.73 1.45 -1.32; Ru 3.48 0.07 0.04; Ru 2.49 2.31 1.19"}, "moving_most_across_the_top": "Ru, 2.5 Å from the guest", "at_the_end": {"neighbours": {"B": {"count": 3, "shortest_Å": 2.43, "mean_Å": 2.45}, "Ru": {"count": 11, "shortest_Å": 2.37, "mean_Å": 2.8}}, "charge_e": 1.47, "volume_Å³": 8.6, "moment_μB": 0.0}, "jump_Å": 2.27, "neighbours_left_behind": 8, "other_atoms_that_moved_over_1_Å": ["Ru 1.7", "B 1.1"], "band": [[0.0, 0.0], [0.1, 0.1], [0.4, 0.11], [0.6, 0.16], [1.1, 0.58], [1.4], [1.5, 0.74], [1.8, 0.55], [2.0, 0.48], [2.1, 0.46], [2.3, 0.31]], "other_bands'_tops_eV": ["0.76", "1.98", "1.98 (unfinished)", "2.15 (unfinished)"], "moved_with_spin": false, "rise_in_the_cell's_pressure_from_start_to_top_GPa": -0.4}}, {"cell": 3, "solution_energy_eV": {"r²SCAN": -1.42, "PBEsol": -1.37, "RPBE": -1.18}, "barrier_eV": {"r²SCAN": 1.85, "PBEsol": 1.91, "RPBE": 1.68}, "top_over_the_element_eV": {"r²SCAN": 0.44, "PBEsol": 0.54, "RPBE": 0.5}, "end_over_start_eV": {"r²SCAN": 1.07, "PBEsol": 1.06, "RPBE": 0.93}, "log10_of_the_hop's_rate_per_s": {"100 °C": {"r²SCAN": -12.1, "PBEsol": -12.9, "RPBE": -9.8, "spread": 3.1}, "400 °C": {"r²SCAN": -0.7, "PBEsol": -1.1, "RPBE": 0.6, "spread": 1.7}}, "host_settled_by_eV": {"r²SCAN": 0.18}, "in_r²SCAN": {"start's_distance_from_the_void_Å": 0.4, "at_the_start": {"neighbours": {"B": {"count": 2, "shortest_Å": 2.49, "mean_Å": 2.67}, "Ru": {"count": 11, "shortest_Å": 2.42, "mean_Å": 2.69}}, "charge_e": 1.43, "volume_Å³": 8.3, "moment_μB": 0.0, "atoms_near": "Ru -1.93 0.90 1.16; Ru 1.33 2.04 -0.22; Ru -1.38 -1.34 -1.57; B -2.01 -1.30 0.67; Ru 1.39 -1.23 -1.73; Ru 0.20 -2.54 0.43; Ru 2.01 -0.72 1.51; Ru 0.02 0.91 -2.49; Ru 0.56 1.24 2.33; B -0.36 2.60 1.11; Ru -0.61 -1.13 2.56; Ru -1.30 2.56 -0.87; B 2.26 0.92 -2.14; Ru 3.25 0.34 -0.43; Ru -3.16 0.84 -1.31; B -0.07 -2.87 -2.17"}, "host_atoms_displaced_over_1_Å_at_the_start": {"B": 2}, "rise_in_the_cell's_pressure_on_insertion_GPa": 2.98, "estimated_change_at_a_relaxed_volume_eV": {"solution_energy": -0.17, "barrier": -0.11}, "at_the_top": {"neighbours": {"B": {"count": 2, "shortest_Å": 2.5, "mean_Å": 2.5}, "Ru": {"count": 11, "shortest_Å": 2.41, "mean_Å": 2.77}}, "charge_e": 1.43, "volume_Å³": 8.7, "moment_μB": 0.0, "atoms_near": "Ru -2.31 -0.50 -0.44; Ru 1.18 -1.16 -1.78; B -0.96 -1.98 -1.17; Ru -0.74 -1.87 1.49; B 1.39 1.67 -1.25; Ru -0.89 1.72 -1.64; Ru 1.07 0.08 2.39; Ru 0.23 2.55 0.64; Ru 2.44 1.16 0.49; Ru 2.49 -1.40 0.52; Ru -0.86 -0.50 -3.03; Ru 0.58 -3.16 -0.36; Ru -2.38 1.51 1.64; B -3.04 -0.54 1.70"}, "moving_most_across_the_top": "B, 4.0 Å from the guest", "at_the_end": {"neighbours": {"B": {"count": 2, "shortest_Å": 2.4, "mean_Å": 2.41}, "Ru": {"count": 11, "shortest_Å": 2.53, "mean_Å": 2.76}}, "charge_e": 1.48, "volume_Å³": 8.9, "moment_μB": 0.0}, "jump_Å": 2.02, "neighbours_left_behind": 6, "other_atoms_that_moved_over_1_Å": ["Ru 2.3", "B 1.8"], "band": [[0.0, 0.0], [0.2, 0.17], [0.5, 0.55], [0.7, 1.0], [1.0, 1.41], [1.2, 1.59], [1.5, 1.73], [1.7, 1.49], [1.9, 1.27], [2.0, 1.14], [2.0, 1.05]], "other_bands'_tops_eV": ["1.75", "1.84", "1.88", "2.94 (unfinished)", "3.09 (unfinished)", "5.22 (unfinished)"], "moved_with_spin": false, "rise_in_the_cell's_pressure_from_start_to_top_GPa": 0.99}}], "run_times": ["a search for paths on the learned potential PET-MAD-S 1.6 (109 atoms): 4,279 s on 16 vCPUs (Intel Xeon).", "r²SCAN relaxations and elastic bands in our DFT code, for a guest in a void, 16 runs (109 atoms): 25 to 152 s each on one H100.", "searches for saddles and their ends with a learned potential, and not DFT, 8 runs (109 atoms): 40 to 133 s each on one shared H100.", "searches for lower electronic states, and single points in r²SCAN, PBEsol and RPBE, in our DFT code, 8 runs (108 to 109 atoms): 31 to 92 s each on one H100.", "a search for paths on the learned potential PET-MAD-S 1.6, 3 runs (109 atoms): 1,909 to 3,270 s each on 4 vCPUs (AMD EPYC, Intel Xeon).", "r²SCAN relaxation of an element's crystal in our DFT code (2 atoms): 12 s on 8 vCPUs (AMD EPYC).", "PBEsol relaxation of an element's crystal in our DFT code (2 atoms): 8 s on 8 vCPUs (AMD EPYC).", "RPBE relaxation of an element's crystal in our DFT code (2 atoms): 8 s on 8 vCPUs (AMD EPYC).", "searches for lower electronic states, and single points in r²SCAN, PBEsol and RPBE, in our DFT code, 2 runs (108 atoms): 33 to 41 s each on one H200."]}